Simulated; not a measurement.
{"material": "amorphous Ga₂₃La₂₂Te₅₅ oxide", "nominal_atomic_percent": {"Ga": 8.29, "La": 7.93, "O": 63.96, "Te": 19.82}, "how_its_cells_were_made": "The learned potential PET-MAD-S 1.6 cooled 6 melts of about 99 atoms (starting temperature 3300 to 3900 K) at 73 to 86 K/ps, with its pressure corrected to DFT's, to 45% of their starting temperature, and then to 300 K in a few ps. VASP, in r²SCAN+rVV10 without spin, then relaxed each glass's atoms and volume at 0 K. Springs kept the hot anions from pairing. So fast a quench leaves more disorder than a real glass has, and the composition may really crystallise or unmix.", "cell": "Number 3 of 6. One cell's values scatter about the glass's.", "atoms_in_the_cell": {"Ga": 8, "La": 8, "O": 62, "Te": 19}, "structure": {"method": "A learned potential's quench, last relaxed in r²SCAN+rVV10 by our DFT code.", "cubic_cell_side_angstrom": 11.485, "positions_angstrom": {"Ga": [[1.41, 0.51, 3.84], [6.63, 1.88, 0.85], [9.86, 11.48, 5.21], [8.85, 6.96, 2.11], [3.1, 11.16, 6.04], [7.47, 8.22, 0.16], [2.87, 2.9, 5.08], [3.74, 1.94, 8.02]], "La": [[8.92, 4.75, 10.32], [0.15, 9.16, 2.83], [8.42, 6.79, 5.62], [2.71, 5.21, 8.02], [1.01, 2.9, 10.78], [6.31, 4.74, 2.93], [6.37, 10.21, 6.75], [6.45, 3.62, 6.99]], "O": [[9.42, 8.37, 7.01], [11.15, 11.42, 3.97], [6.73, 1.17, 6.37], [2.92, 1.46, 0.36], [6.66, 3.41, 11.2], [1.62, 5.24, 10.07], [3.2, 5.82, 5.55], [10.53, 6.45, 9.55], [9.68, 11.43, 1.2], [4.57, 6.62, 3.27], [5.33, 2.42, 9.02], [8.56, 4.26, 5.98], [6.08, 5.66, 5.24], [6.84, 7.89, 7.22], [2.43, 7.6, 9.01], [4.68, 10.8, 5.08], [3.87, 3.88, 3.71], [10.61, 10.87, 6.77], [2.28, 10.33, 4.27], [3.97, 10.88, 1.96], [9.69, 4.1, 2.09], [0.12, 9.51, 0.32], [11.44, 8.54, 5.16], [9.2, 8.68, 3.24], [9.04, 9.09, 11.46], [1.33, 4.03, 5.34], [0.72, 3.2, 1.63], [7.05, 10.83, 8.96], [2.52, 8.41, 2.51], [4.71, 5.15, 1.13], [7.95, 2.12, 2.08], [10.64, 5.5, 5.3], [2.05, 5.83, 1.57], [0.99, 6.4, 6.91], [10.64, 2.47, 6.63], [1.16, 11.36, 2.01], [8.21, 10.66, 4.97], [6.56, 3.09, 4.59], [7.07, 8.09, 1.98], [9.81, 2.46, 11.39], [10.71, 6.88, 2.07], [3.97, 3.13, 6.58], [8.29, 2.9, 8.52], [5.24, 2.35, 1.99], [6.79, 0.25, 0.1], [11.17, 5.13, 0.22], [2.43, 9.53, 6.83], [3.85, 0.19, 7.7], [4.82, 6.27, 7.4], [6.77, 8.54, 4.66], [4.74, 9.1, 8.37], [2.66, 1.81, 3.34], [10.83, 3.46, 9.12], [0.64, 0.5, 10.87], [8.93, 1.64, 4.79], [4.83, 5.1, 9.56], [2.65, 2.95, 9.07], [7.38, 5.53, 8.43], [8.15, 6.47, 0.32], [8.18, 5.95, 3.45], [6.02, 9.06, 10.95], [2.05, 1.17, 5.59]], "Te": [[3.66, 6.77, 1.52], [9.86, 2.01, 1.71], [4.7, 6.93, 5.33], [11.14, 9.02, 6.95], [2.9, 9.37, 8.66], [3.87, 9.69, 3.36], [3.41, 3.01, 2.06], [6.1, 6.93, 8.65], [10.21, 10.54, 11.1], [0.5, 6.63, 10.66], [4.83, 3.53, 10.52], [10.07, 3.6, 5.15], [5.77, 10.81, 10.27], [7.52, 9.54, 3.27], [1.11, 5.96, 5.13], [2.11, 11.22, 0.41], [9.91, 2.03, 8.38], [7.03, 1.28, 4.51], [11.45, 4.94, 2.15]]}}, "density": {"method": "The volume that VASP's r²SCAN+rVV10 gave after the learned potential's quench.", "known_error": "It was 4% from the measured density (root mean square) in 45 oxide glasses and dense films.", "g_per_cm3": 5.57}, "thermal_conductivity": {"method": "Calculated by the harmonic theory of Allen and Feldman, in r²SCAN+rVV10 without spin, by our plane-wave PAW DFT code. That relaxed the cell's atoms again at its volume, to 0.003 eV/Å, and found its force constants by perturbation theory, at 500 eV and Γ. They were interpolated to 4×4×4 wavevectors, with the long-ranged forces of the Born charges. A mode's diffusivity sums its couplings to the others by the heat flux, and we gave that sum's delta function a Gaussian's standard deviation of 0.91 meV, which is four spacings of the lower half of the modes. The modes have Bose–Einstein statistics, and the structure is frozen at every temperature. Anharmonicity, the long free paths of sound waves, any electrons' heat and a film's interfaces are left out.", "known_error": "It usually reads low, and it failed its check on films. For about 55 bulk oxide glasses at room temperature, it gave a median 0.8 of the measured value, and 0.65 to 1.1 for eight in ten. About a quarter of those were measured as diffusivities, which we multiplied by our own heat capacities. For 19 oxide and nitride films the median was 0.8 too, but that range was 0.5 to 1.6, and it predicted the changes between one laboratory's films no better than assuming none. In–Zn and In–Ga–Zn oxides read 0.45 to 0.75, and no oxide of Hf or Zr could be checked. Other temperatures are nearly unchecked, and the cold values can be much lower still, as Si₃N₄'s was at 100 K.", "at_300_k_w_per_m_k": 0.503, "along_x_y_and_z_at_300_k_w_per_m_k": [0.5, 0.563, 0.447], "by_temperature_w_per_m_k": {"100 K": 0.301, "150 K": 0.383, "200 K": 0.438, "250 K": 0.476, "300 K": 0.503, "400 K": 0.537, "500 K": 0.556, "600 K": 0.567}}, "dielectric_response": {"method": "Perturbation theory in r²SCAN+rVV10 by our DFT code, on a shifted 2×2×2 mesh, with the ions' part from the harmonic modes at Γ. One soft mode can dominate that part in a cell.", "known_error": "These weren't themselves checked against measurements. In 356 oxide cells both constants were a median 2% above those of a method in VASP, whose static constant erred by about 25% against measured oxides. That one was 1.6 to 1.8 times too high for five of nine films with much La or Zr, and only 0.4 to 0.6 of the four highest measured constants, those of Nb₂O₅, SrTa₂O₆, LaLuO₃ and a bismuth borate.", "electronic_dielectric_constant": 4.13, "static_dielectric_constant": 18.2, "mean_born_charges_e": {"Ga": 3.06, "La": 4.29, "O": -2.14, "Te": 3.88}}, "run_times": ["r²SCAN+rVV10 relaxation, perturbation theory with a field and Allen–Feldman sums in our DFT code (97 atoms): 916 s on 16 vCPUs (AMD EPYC)."]}